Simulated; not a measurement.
{"formula": "C2H3N3O4SZn", "space_group": "P-1", "property": "orbital make-up of the electronic states", "method": {"name": "r²SCAN+rVV10, with Löwdin's projections of the states", "program": "our DFT code", "known_error": "In our tests on 61 crystals, our DFT code and VASP agreed within 0.05 eV on a centre and 1 point on a share nine times in ten, but another choice of orbitals often changes a share by 10 to 60% of itself, and typically moves a centre by 0.1 eV, or by 0.3 for an early metal's d and 0.7 for a metal's p."}, "notes": ["Our DFT code projects the states on free atoms' orbitals, made orthogonal by Löwdin's method, and our own script averages over energy, so counts and shares are approximate.", "A shell's centre is the mean energy of the middle 80% of its filled states, over all its element's atoms, and its marks are the means around their 10% and 90% points. Its count includes its share of the bonds, so a formally empty shell has one too.", "In our tests against measurement (in arXiv:1505.05245 and arXiv:2007.11150), r²SCAN put the d states of Zn and Cd 1.6 to 3.2 eV too high.", "Energies are from the valence-band top, and states are counted down to −12 eV, or −17 for Zn 3d. A shell may have gaps between its marks, so its centre is a mean and needn't be a level. Weight in a distant band can pull a mark far out, and the centre too.", "The shares of the highest filled and the lowest empty state are means over any states that are degenerate with them. Those within 0.3 eV can differ, since a flatter band nearby can outweigh that state.", "The rest of the states lies in shells that aren't named, such as most elements' outer s, or in no orbital, as between the atoms. Most metals' empty p shells aren't projected on, so their neighbours' counts and shares take in part of that weight.", "The remaining notes are on the crystal's structure and ground state.", "The gap in r²SCAN+rVV10 is typically 20 to 30% too narrow, by our tests."], "caution": "Some of these results are doubtful; see the notes after them.", "values": {"filled_shells": {"Zn 3d": {"electrons_per_atom": 10.0, "centre_eV": -4.09, "lower_mark_eV": -5.6, "upper_mark_eV": -2.0}, "C 2p": {"electrons_per_atom": 2.5, "centre_eV": -5.4, "lower_mark_eV": -10.2, "upper_mark_eV": -1.0}, "O 2p": {"electrons_per_atom": 5.0, "centre_eV": -2.75, "lower_mark_eV": -7.0, "upper_mark_eV": -0.3}, "N 2p": {"electrons_per_atom": 3.6, "centre_eV": -5.06, "lower_mark_eV": -10.5, "upper_mark_eV": -1.3}, "H 1s": {"electrons_per_atom": 0.6, "centre_eV": -7.24, "lower_mark_eV": -10.6, "upper_mark_eV": -4.9}, "S 3p": {"electrons_per_atom": 1.2, "centre_eV": -5.97, "lower_mark_eV": -7.0, "upper_mark_eV": -3.1}}, "shares_within_0.3_eV_of_the_valence_band_top_percent": {"O 2p": 86, "Zn 3d": 5, "N 2p": 5, "C 2p": 2, "the rest": 2}, "shares_within_0.3_eV_of_the_conduction_band_bottom_percent": {"N 2p": 50, "C 2p": 43, "O 2p": 1, "the rest": 7}, "shares_of_the_highest_filled_state_percent": {"O 2p": 91, "Zn 3d": 7, "the rest": 1}, "shares_of_the_lowest_empty_state_percent": {"N 2p": 52, "C 2p": 40, "the rest": 7}}, "structure": {"cell": {"a": 5.117, "b": 7.605, "c": 15.097, "alpha": 87.75, "beta": 88.03, "gamma": 84.09}, "sites": [["Zn", "1a", 0, 0, 0], ["Zn", "1g", 0, 0.5, 0.5], ["Zn", "2i", 0.3156, 0.391, 0.2681], ["C", "2i", -0.0021, 0.8952, 0.6907], ["C", "2i", 0.0754, 0.4846, 0.8633], ["C", "2i", 0.1935, 0.8459, 0.5647], ["C", "2i", 0.2031, 0.7046, 0.1401], ["O", "2i", 0.1912, 0.1156, 0.1026], ["O", "2i", 0.2174, 0.6142, 0.3973], ["O", "2i", 0.3466, 0.355, 0.5468], ["O", "2i", 0.3459, 0.9825, 0.9211], ["O", "2i", 0.3958, 0.4956, 0.6863], ["O", "2i", 0.4829, 0.7965, 0.8004], ["O", "2i", 0.4899, 0.8208, 0.3264], ["O", "2i", 0.5092, 0.6732, 0.9503], ["N", "2i", 0.0311, 0.7242, 0.5779], ["N", "2i", 0.0516, 0.7571, 0.0735], ["N", "2i", 0.0942, 0.2434, 0.3419], ["N", "2i", 0.1238, 0.3642, 0.9277], ["N", "2i", 0.1303, 0.5549, 0.1812], ["N", "2i", 0.1776, 0.9545, 0.6337], ["H", "2i", 0.0597, 0.0505, 0.2457], ["H", "2i", 0.1854, 0.5968, 0.8506], ["H", "2i", 0.2727, 0.3539, 0.9746], ["H", "2i", 0.2989, 0.0541, 0.6459], ["H", "2i", 0.3252, 0.8557, 0.5081], ["H", "2i", 0.3644, 0.7741, 0.1595], ["S", "2i", 0.4639, 0.1661, 0.1054], ["S", "2i", 0.4932, 0.6482, 0.3739]], "relaxed_in": "r²SCAN+rVV10", "starting_structure": "a measured one from the Crystallography Open Database"}, "ground_state": {"method": "r²SCAN+rVV10", "program": "our DFT code", "energy_above_hull_meV_per_atom": 162, "magnetic_order": "none"}, "notes_on_the_results": {"notes": ["What a shell has below the lowest energy that is counted, as in the 2s bands of N, O and F, is left out, so its count can be short. That limit may run through a band here, so the marks and centres of C 2p, N 2p and H 1s may depend on it."]}, "run_times": {"this_property": ["Our DFT code, r²SCAN+rVV10 single point with density of states (56 atoms, 60 k-points, 352-point k-mesh for the density of states): 5.1 min on 16 vCPUs (Intel Xeon)."]}}